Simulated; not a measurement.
{"series": "Binding of L, with a charge of −1, to give Ti(IV) with 1 × L, at a net charge of +3", "what_changes": "the ligand L", "about": "These values are gathered from the members' own records, and the series may have further members that aren't given here. A pair of members is compared in the methods that have both. The methods disagree on it if two put it in opposite orders, each by more than any stated margin, and it's otherwise too close to tell if one is within that margin. Signs are counted likewise. A percentage is null where the mean size is within the margin. Agreement between methods doesn't show that they're right.", "quantities": [{"quantity": "log₁₀ K of binding, with 12 outer waters", "methods_and_checks": ["Single points in def2-TZVPD and SMD water, with any CCSD(T) in a local approximation (DLPNO) and near its basis limit, on B3LYP-D4's structures and vibrations of the lowest forms that a learned potential proposed, at 25 °C. Any CCSD(T) has ωB97M-V's outer waters. All methods share their arrangements, which scatter by about 6 kJ/mol a solute, so small differences between members may be chance. Against 553 binding constants that were measured, or follow from measured constants, ωB97M-V's values with 12 outer waters were 2.5 powers of ten off on average (50% of their mean size), with a mean error of +1.8. The other methods' average misses were: PBE0-D3(BJ) 3.3, r²SCAN-D4 2.9, CCSD(T) 2.5 (on 131). Between like-charged cases that differ only in the ion or the ligand, the 2741 changes were off by 67% of their measured mean size, and 92% of the 1754 of a power of ten or more had the right sign. Within one oxidation state, the 2708 changes were off by 67% of their measured mean size, and 92% of the 1736 of a power of ten or more had the right sign. The check of ωB97M-V, whose marks were 2 powers of ten, 50% and 85%, was missed.", "The local approximation can err more for a metal's oxo ions than for other species. On seven such reactions it was within 0.04 eV of canonical CCSD(T) for four, and off by 1.0, 2.2 and 2.3 powers of ten for the rest, the last being for HMnO₄'s pKa with no outer waters, which it puts at −2.0 against the canonical −4.3 (about 50% off)."], "members": [{"member": "chloride, as Cl⁻", "note": "[Ti(H₂O)₇]⁴⁺ + Cl⁻ ⇌ [TiCl(H₂O)₅]³⁺ + 2 H₂O.", "ωB97M-V": 5.9, "PBE0-D3(BJ)": 9.5, "r²SCAN-D4": 7.5, "CCSD(T)": 14.6}, {"member": "fluoride, as F⁻", "note": "[Ti(H₂O)₇]⁴⁺ + F⁻ ⇌ [TiF(H₂O)₅]³⁺ + 2 H₂O.", "ωB97M-V": 16.3, "PBE0-D3(BJ)": 18.1, "r²SCAN-D4": 16.0, "CCSD(T)": 20.8}], "agreement": {"margin": 0.5, "all methods": {"on_each_member's_sign": {"agree": 2, "disagree": 0}, "on_each_pair's_order": {"agree": 1, "disagree": 0}}, "PBE0-D3(BJ) against ωB97M-V": {"on_each_member's_sign": {"agree": 2, "disagree": 0}, "on_each_pair's_order": {"agree": 1, "disagree": 0}, "mean_difference": 2.7, "mean_absolute_difference_as_percent_of_the_mean_size": 24.3, "mean_absolute_difference_in_changes_between_members_as_percent_of_their_mean_size": 17.3}, "r²SCAN-D4 against ωB97M-V": {"on_each_member's_sign": {"agree": 2, "disagree": 0}, "on_each_pair's_order": {"agree": 1, "disagree": 0}, "mean_difference": 0.65, "mean_absolute_difference_as_percent_of_the_mean_size": 8.6, "mean_absolute_difference_in_changes_between_members_as_percent_of_their_mean_size": 18.3}, "CCSD(T) against ωB97M-V": {"on_each_member's_sign": {"agree": 2, "disagree": 0}, "on_each_pair's_order": {"agree": 1, "disagree": 0}, "mean_difference": 6.6, "mean_absolute_difference_as_percent_of_the_mean_size": 59.5, "mean_absolute_difference_in_changes_between_members_as_percent_of_their_mean_size": 40.4}}}, {"quantity": "log₁₀ K of binding, with no outer waters", "methods_and_checks": ["Single points in def2-TZVPD and SMD water, with any CCSD(T) in a local approximation (DLPNO) and near its basis limit, on B3LYP-D4's structures and vibrations of the lowest forms that a learned potential proposed, at 25 °C. Each species' form was chosen by ωB97M-V, allowing for outer waters, and so needn't be its lowest without them, or in another method. Against 553 binding constants that were measured, or follow from measured constants, ωB97M-V's values with no outer waters were 9.3 powers of ten off on average (185% of their mean size), with a mean error of +9.3. The other methods' average misses were: PBE0-D3(BJ) 10.0, r²SCAN-D4 10.1, LC-ωPBE-D3(BJ) 10.4, CCSD(T) 9.1 (on 188). Between like-charged cases that differ only in the ion or the ligand, the 2741 changes were off by 121% of their measured mean size, and 93% of the 1754 of a power of ten or more had the right sign. Within one oxidation state, the 2708 changes were off by 120% of their measured mean size, and 93% of the 1736 of a power of ten or more had the right sign. The check of ωB97M-V, whose marks were 2 powers of ten, 50% and 85%, was missed.", "The local approximation can err more for a metal's oxo ions than for other species. On seven such reactions it was within 0.04 eV of canonical CCSD(T) for four, and off by 1.0, 2.2 and 2.3 powers of ten for the rest, the last being for HMnO₄'s pKa with no outer waters, which it puts at −2.0 against the canonical −4.3 (about 50% off)."], "members": [{"member": "chloride, as Cl⁻", "note": "[Ti(H₂O)₇]⁴⁺ + Cl⁻ ⇌ [TiCl(H₂O)₅]³⁺ + 2 H₂O.", "ωB97M-V": 16.1, "PBE0-D3(BJ)": 18.5, "r²SCAN-D4": 17.2, "LC-ωPBE-D3(BJ)": 17.4, "CCSD(T)": 24.8}, {"member": "fluoride, as F⁻", "note": "[Ti(H₂O)₇]⁴⁺ + F⁻ ⇌ [TiF(H₂O)₅]³⁺ + 2 H₂O.", "ωB97M-V": 36.9, "PBE0-D3(BJ)": 37.5, "r²SCAN-D4": 37.4, "LC-ωPBE-D3(BJ)": 37.5, "CCSD(T)": 41.4}], "agreement": {"margin": 0.5, "all methods": {"on_each_member's_sign": {"agree": 2, "disagree": 0}, "on_each_pair's_order": {"agree": 1, "disagree": 0}}, "PBE0-D3(BJ) against ωB97M-V": {"on_each_member's_sign": {"agree": 2, "disagree": 0}, "on_each_pair's_order": {"agree": 1, "disagree": 0}, "mean_difference": 1.5, "mean_absolute_difference_as_percent_of_the_mean_size": 5.7, "mean_absolute_difference_in_changes_between_members_as_percent_of_their_mean_size": 8.7}, "r²SCAN-D4 against ωB97M-V": {"on_each_member's_sign": {"agree": 2, "disagree": 0}, "on_each_pair's_order": {"agree": 1, "disagree": 0}, "mean_difference": 0.8, "mean_absolute_difference_as_percent_of_the_mean_size": 3.0, "mean_absolute_difference_in_changes_between_members_as_percent_of_their_mean_size": 2.9}, "LC-ωPBE-D3(BJ) against ωB97M-V": {"on_each_member's_sign": {"agree": 2, "disagree": 0}, "on_each_pair's_order": {"agree": 1, "disagree": 0}, "mean_difference": 0.95, "mean_absolute_difference_as_percent_of_the_mean_size": 3.6, "mean_absolute_difference_in_changes_between_members_as_percent_of_their_mean_size": 3.4}, "CCSD(T) against ωB97M-V": {"on_each_member's_sign": {"agree": 2, "disagree": 0}, "on_each_pair's_order": {"agree": 1, "disagree": 0}, "mean_difference": 6.6, "mean_absolute_difference_as_percent_of_the_mean_size": 24.9, "mean_absolute_difference_in_changes_between_members_as_percent_of_their_mean_size": 20.2}}}, {"quantity": "the product's shortest bond from the centre to that ligand, in Å", "methods_and_checks": ["B3LYP-D4 in C-PCM water, with no outer waters. Each species' form was chosen by ωB97M-V, allowing for outer waters, and so needn't be its lowest without them, or in another method."], "members": [{"member": "chloride, as Cl⁻", "note": "In [TiCl(H₂O)₅]³⁺.", "B3LYP-D4": 2.193}, {"member": "fluoride, as F⁻", "note": "In [TiF(H₂O)₅]³⁺.", "B3LYP-D4": 1.748}]}]}